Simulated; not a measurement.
{"material": "amorphous Al₀.₅B₀.₅O₀.₉₁N₀.₃₉ on 4H-SiC", "family": "amorphous insulators on GaN and silicon carbide", "design": {"channel": "4H-SiC", "host": "B", "guest": "Al", "share": 0.5, "nitrogen": 0.3}, "what": "one periodic stack of amorphous Al₀.₅B₀.₅O₀.₉₁N₀.₃₉ and 4H-SiC(0001), with two interfaces", "formula": "Al27B27C120H24N24O57Si120", "method": "Quenched from the melt with the learned potential PET-MAD, and partly relaxed in r²SCAN with the channel's inner planes held. The barriers use this stack's line-up, HSE06 edges for the channel, and dielectric-dependent PBE0 edges for the vibrating glass. The channel is two mirrored halves, whose backs are capped with hydrogen and face each other across a gap.", "check_against_measurements": {"summary": "Barriers for holes were compared with 18 photoemission values from three groups, mostly of simple oxides on GaN. A change of insulator within one group's values was 0.63 eV off, against 1.03 eV for predicting no change, but among the metal oxides alone it was hardly better than predicting no change. Barriers for electrons failed the same check (1.6 eV off, no better than no change), and oxynitrides, the interface's own dipole and the other properties are unchecked.", "properties": {"barrier for holes": {"bar": "missed, with an error in a change of 0.63 eV, where 0.5 was allowed and predicting no change gives 1.03", "least_change_taken_as_resolved": "0.65 eV"}}, "failed": {"barrier for electrons": "an error in a change of 1.63 eV, against a bar of 0.50 and 1.60 for predicting no change"}}, "known_limit": "Against 12 measured cases on GaN and SiC, ten of this method's conduction edges were within about 0.8 eV, as often high as low. MgO's was about 3 eV too low, and that of an oxide of Al and Ti 1.5 eV too high. So a change in the barrier for electrons between insulators was no better than predicting none.", "caveats": ["By our own rule, a cell is partly crystallised if its cations' strongest Bragg peak is over half a perfect crystal's. Glassy ones have 0.15 to 0.4 of it, and some lie between.", "The hybrid's gaps of these glasses can miss those of real films by about 2 eV either way. Silica's is 9.9 eV against a measured 8.9 (Afanas'ev and Stesmans, 2000), and MgO's barriers on GaN are 2.3 eV for holes and 0.1 for electrons, against a measured 1.2 and 2.8 (Supardan and colleagues, 2019)."], "against_photoemission": "This very pair wasn't compared. In the check's Al₂O₃ on 4H-SiC, the insulator's conduction edge over the channel's valence edge is 0.82 eV below one group's measured value, and the barrier for holes is 0.71 eV above one group's measured value. In the check's Al₂Hf₂O₇ on 4H-SiC, the insulator's conduction edge over the channel's valence edge is 0.24 eV below one group's measured value, and the barrier for holes is 1.01 eV above one group's measured value. Nitrogen moves the valence edge, and this design may miss by another amount.", "quench_ps": 13.8, "partly_crystallised": false, "strongest_bragg_peak_of_the_cations": 0.162, "barriers_ev": {"electrons": 1.393, "holes": 2.256}, "r2scan_gap_at_one_k_point_ev": 2.1, "largest_force_left_ev_angstrom": 0.071, "structure_from_learned_potential": {"lattice_angstrom": [[9.228, 5.328, 0.0], [-9.228, 5.328, 0.0], [0.0, 0.0, 44.397]], "sites_fractional": [["Si", 0.0015, 0.503, 0.6174], ["Si", 0.1608, 0.8297, 0.616], ["Si", 0.0041, 0.0039, 0.6151], ["Si", 0.1685, 0.3376, 0.6181], ["Si", 0.336, 0.6708, 0.6173], ["Si", 0.3281, 0.1606, 0.6198], ["Si", 0.4965, 0.4977, 0.6194], ["Si", 0.6691, 0.8373, 0.6163], ["Si", 0.5049, 0.0006, 0.6159], ["Si", 0.6699, 0.3352, 0.6164], ["Si", 0.8392, 0.6711, 0.6161], ["Si", 0.833, 0.1664, 0.6164], ["C", 0.1686, 0.6675, 0.6027], ["C", 0.3338, 0.9979, 0.6048], ["C", 0.1706, 0.1711, 0.6031], ["C", 0.3356, 0.5029, 0.6038], ["C", 0.5017, 0.8337, 0.602], ["C", 0.4971, 0.331, 0.6054], ["C", 0.6657, 0.6654, 0.6057], ["C", 0.8361, 0.0015, 0.6021], ["C", 0.6682, 0.1686, 0.6019], ["C", 0.8349, 0.5025, 0.6025], ["C", 0.0008, 0.8365, 0.601], ["C", 0.0003, 0.3338, 0.6043], ["Si", 0.1671, 0.6668, 0.5604], ["Si", 0.3334, 0.9998, 0.561], ["Si", 0.168, 0.168, 0.5607], ["Si", 0.3339, 0.5004, 0.5609], ["Si", 0.4999, 0.8332, 0.56], ["Si", 0.4985, 0.3326, 0.5614], ["Si", 0.6658, 0.666, 0.5611], ["Si", 0.8338, 0.0003, 0.56], ["Si", 0.667, 0.1671, 0.56], ["Si", 0.8339, 0.5004, 0.5603], ["Si", 0.0001, 0.8337, 0.5595], ["Si", 1.0, 0.3331, 0.561], ["C", 0.1667, 0.5, 0.5465], ["C", 0.3333, 0.8333, 0.5465], ["C", 0.1667, 1.0, 0.5465], ["C", 0.3333, 0.3333, 0.5465], ["C", 0.5, 0.6667, 0.5465], ["C", 0.5, 0.1667, 0.5465], ["C", 0.6667, 0.5, 0.5465], ["C", 0.8333, 0.8333, 0.5465], ["C", 0.6667, 1.0, 0.5465], ["C", 0.8333, 0.3333, 0.5465], ["C", 0.0, 0.6667, 0.5465], ["C", 0.0, 0.1667, 0.5465], ["Si", 0.1667, 0.5, 0.5038], ["Si", 0.3333, 0.8333, 0.5038], ["Si", 0.1667, 1.0, 0.5038], ["Si", 0.3333, 0.3333, 0.5038], ["Si", 0.5, 0.6667, 0.5038], ["Si", 0.5, 0.1667, 0.5038], ["Si", 0.6667, 0.5, 0.5038], ["Si", 0.8333, 0.8333, 0.5038], ["Si", 0.6667, 1.0, 0.5038], ["Si", 0.8333, 0.3333, 0.5038], ["Si", 0.0, 0.6667, 0.5038], ["Si", 0.0, 0.1667, 0.5038], ["C", 0.1667, 0.6667, 0.4896], ["C", 0.3333, 0.0, 0.4896], ["C", 0.1667, 0.1667, 0.4896], ["C", 0.3333, 0.5, 0.4896], ["C", 0.5, 0.8333, 0.4896], ["C", 0.5, 0.3333, 0.4896], ["C", 0.6667, 0.6667, 0.4896], ["C", 0.8333, 0.0, 0.4896], ["C", 0.6667, 0.1667, 0.4896], ["C", 0.8333, 0.5, 0.4896], ["C", 0.0, 0.8333, 0.4896], ["C", 0.0, 0.3333, 0.4896], ["Si", 0.1667, 0.6667, 0.4471], ["Si", 0.3333, 0.0, 0.4471], ["Si", 0.1667, 0.1667, 0.4471], ["Si", 0.3333, 0.5, 0.4471], ["Si", 0.5, 0.8333, 0.4471], ["Si", 0.5, 0.3333, 0.4471], ["Si", 0.6667, 0.6667, 0.4471], ["Si", 0.8333, 0.0, 0.4471], ["Si", 0.6667, 0.1667, 0.4471], ["Si", 0.8333, 0.5, 0.4471], ["Si", 0.0, 0.8333, 0.4471], ["Si", 0.0, 0.3333, 0.4471], ["C", 1.0, 0.5, 0.4331], ["C", 0.1667, 0.8333, 0.4331], ["C", 0.0, 0.0, 0.4331], ["C", 0.1667, 0.3333, 0.4331], ["C", 0.3333, 0.6667, 0.4331], ["C", 0.3333, 0.1667, 0.4331], ["C", 0.5, 0.5, 0.4331], ["C", 0.6667, 0.8333, 0.4331], ["C", 0.5, 1.0, 0.4331], ["C", 0.6667, 0.3333, 0.4331], ["C", 0.8333, 0.6667, 0.4331], ["C", 0.8333, 0.1667, 0.4331], ["Si", 1.0, 0.5, 0.3904], ["Si", 0.1667, 0.8333, 0.3904], ["Si", 0.0, 0.0, 0.3904], ["Si", 0.1667, 0.3333, 0.3904], ["Si", 0.3333, 0.6667, 0.3904], ["Si", 0.3333, 0.1667, 0.3904], ["Si", 0.5, 0.5, 0.3904], ["Si", 0.6667, 0.8333, 0.3904], ["Si", 0.5, 1.0, 0.3904], ["Si", 0.6667, 0.3333, 0.3904], ["Si", 0.8333, 0.6667, 0.3904], ["Si", 0.8333, 0.1667, 0.3904], ["C", 0.1667, 0.6667, 0.3762], ["C", 0.3333, 0.0, 0.3762], ["C", 0.1667, 0.1667, 0.3762], ["C", 0.3333, 0.5, 0.3762], ["C", 0.5, 0.8333, 0.3762], ["C", 0.5, 0.3333, 0.3762], ["C", 0.6667, 0.6667, 0.3762], ["C", 0.8333, 0.0, 0.3762], ["C", 0.6667, 0.1667, 0.3762], ["C", 0.8333, 0.5, 0.3762], ["C", 0.0, 0.8333, 0.3762], ["C", 0.0, 0.3333, 0.3762], ["H", 0.1667, 0.6667, 0.3521], ["H", 0.3333, 0.0, 0.3521], ["H", 0.1667, 0.1667, 0.3521], ["H", 0.3333, 0.5, 0.3521], ["H", 0.5, 0.8333, 0.3521], ["H", 0.5, 0.3333, 0.3521], ["H", 0.6667, 0.6667, 0.3521], ["H", 0.8333, 0.0, 0.3521], ["H", 0.6667, 0.1667, 0.3521], ["H", 0.8333, 0.5, 0.3521], ["H", 0.0, 0.8333, 0.3521], ["H", 0.0, 0.3333, 0.3521], ["Si", 0.0016, 0.5065, 0.0011], ["Si", 0.1729, 0.8423, 0.0013], ["Si", 0.0, 0.006, 0.0012], ["Si", 0.1742, 0.3359, 0.0001], ["Si", 0.3295, 0.6657, 0.9998], ["Si", 0.3335, 0.1708, 0.0007], ["Si", 0.5038, 0.504, 0.9978], ["Si", 0.6648, 0.8347, 0.9961], ["Si", 0.495, 0.0096, 0.9978], ["Si", 0.6655, 0.3378, 0.0005], ["Si", 0.8365, 0.6743, 0.0005], ["Si", 0.834, 0.1731, 0.9988], ["C", 0.1663, 0.6708, 0.0149], ["C", 0.3342, 0.0066, 0.0155], ["C", 0.1671, 0.1678, 0.0153], ["C", 0.3382, 0.5036, 0.0139], ["C", 0.4994, 0.8389, 0.0108], ["C", 0.5007, 0.3381, 0.0142], ["C", 0.6683, 0.6713, 0.0128], ["C", 0.8303, 0.0024, 0.0131], ["C", 0.6659, 0.1701, 0.0133], ["C", 0.8337, 0.5054, 0.0142], ["C", 0.0023, 0.839, 0.0142], ["C", 0.0048, 0.3393, 0.0135], ["Si", 0.1666, 0.6669, 0.057], ["Si", 0.3338, 0.0013, 0.0572], ["Si", 0.1667, 0.1665, 0.0572], ["Si", 0.3345, 0.5005, 0.0563], ["Si", 0.5007, 0.835, 0.0552], ["Si", 0.5001, 0.3343, 0.0566], ["Si", 0.6666, 0.6675, 0.056], ["Si", 0.832, 0.0001, 0.0561], ["Si", 0.666, 0.1665, 0.0561], ["Si", 0.8331, 0.5009, 0.0569], ["Si", 0.0004, 0.8345, 0.0569], ["Si", 0.0012, 0.3345, 0.0564], ["C", 0.1667, 0.5, 0.0708], ["C", 0.3333, 0.8333, 0.0708], ["C", 0.1667, 1.0, 0.0708], ["C", 0.3333, 0.3333, 0.0708], ["C", 0.5, 0.6667, 0.0708], ["C", 0.5, 0.1667, 0.0708], ["C", 0.6667, 0.5, 0.0708], ["C", 0.8333, 0.8333, 0.0708], ["C", 0.6667, 1.0, 0.0708], ["C", 0.8333, 0.3333, 0.0708], ["C", 0.0, 0.6667, 0.0708], ["C", 0.0, 0.1667, 0.0708], ["Si", 0.1667, 0.5, 0.1134], ["Si", 0.3333, 0.8333, 0.1134], ["Si", 0.1667, 1.0, 0.1134], ["Si", 0.3333, 0.3333, 0.1134], ["Si", 0.5, 0.6667, 0.1134], ["Si", 0.5, 0.1667, 0.1134], ["Si", 0.6667, 0.5, 0.1134], ["Si", 0.8333, 0.8333, 0.1134], ["Si", 0.6667, 1.0, 0.1134], ["Si", 0.8333, 0.3333, 0.1134], ["Si", 0.0, 0.6667, 0.1134], ["Si", 0.0, 0.1667, 0.1134], ["C", 0.1667, 0.6667, 0.1276], ["C", 0.3333, 0.0, 0.1276], ["C", 0.1667, 0.1667, 0.1276], ["C", 0.3333, 0.5, 0.1276], ["C", 0.5, 0.8333, 0.1276], ["C", 0.5, 0.3333, 0.1276], ["C", 0.6667, 0.6667, 0.1276], ["C", 0.8333, 0.0, 0.1276], ["C", 0.6667, 0.1667, 0.1276], ["C", 0.8333, 0.5, 0.1276], ["C", 0.0, 0.8333, 0.1276], ["C", 0.0, 0.3333, 0.1276], ["Si", 0.1667, 0.6667, 0.1701], ["Si", 0.3333, 0.0, 0.1701], ["Si", 0.1667, 0.1667, 0.1701], ["Si", 0.3333, 0.5, 0.1701], ["Si", 0.5, 0.8333, 0.1701], ["Si", 0.5, 0.3333, 0.1701], ["Si", 0.6667, 0.6667, 0.1701], ["Si", 0.8333, 0.0, 0.1701], ["Si", 0.6667, 0.1667, 0.1701], ["Si", 0.8333, 0.5, 0.1701], ["Si", 0.0, 0.8333, 0.1701], ["Si", 0.0, 0.3333, 0.1701], ["C", 1.0, 0.5, 0.1842], ["C", 0.1667, 0.8333, 0.1842], ["C", 0.0, 0.0, 0.1842], ["C", 0.1667, 0.3333, 0.1842], ["C", 0.3333, 0.6667, 0.1842], ["C", 0.3333, 0.1667, 0.1842], ["C", 0.5, 0.5, 0.1842], ["C", 0.6667, 0.8333, 0.1842], ["C", 0.5, 1.0, 0.1842], ["C", 0.6667, 0.3333, 0.1842], ["C", 0.8333, 0.6667, 0.1842], ["C", 0.8333, 0.1667, 0.1842], ["Si", 1.0, 0.5, 0.2268], ["Si", 0.1667, 0.8333, 0.2268], ["Si", 0.0, 0.0, 0.2268], ["Si", 0.1667, 0.3333, 0.2268], ["Si", 0.3333, 0.6667, 0.2268], ["Si", 0.3333, 0.1667, 0.2268], ["Si", 0.5, 0.5, 0.2268], ["Si", 0.6667, 0.8333, 0.2268], ["Si", 0.5, 1.0, 0.2268], ["Si", 0.6667, 0.3333, 0.2268], ["Si", 0.8333, 0.6667, 0.2268], ["Si", 0.8333, 0.1667, 0.2268], ["C", 0.1667, 0.6667, 0.2411], ["C", 0.3333, 0.0, 0.2411], ["C", 0.1667, 0.1667, 0.2411], ["C", 0.3333, 0.5, 0.2411], ["C", 0.5, 0.8333, 0.2411], ["C", 0.5, 0.3333, 0.2411], ["C", 0.6667, 0.6667, 0.2411], ["C", 0.8333, 0.0, 0.2411], ["C", 0.6667, 0.1667, 0.2411], ["C", 0.8333, 0.5, 0.2411], ["C", 0.0, 0.8333, 0.2411], ["C", 0.0, 0.3333, 0.2411], ["H", 0.1667, 0.6667, 0.2652], ["H", 0.3333, 0.0, 0.2652], ["H", 0.1667, 0.1667, 0.2652], ["H", 0.3333, 0.5, 0.2652], ["H", 0.5, 0.8333, 0.2652], ["H", 0.5, 0.3333, 0.2652], ["H", 0.6667, 0.6667, 0.2652], ["H", 0.8333, 0.0, 0.2652], ["H", 0.6667, 0.1667, 0.2652], ["H", 0.8333, 0.5, 0.2652], ["H", 0.0, 0.8333, 0.2652], ["H", 0.0, 0.3333, 0.2652], ["O", 0.49, 0.1881, 0.9167], ["B", 0.0976, 0.3685, 0.9088], ["B", 0.1549, 0.7173, 0.7836], ["N", 0.0377, 0.2252, 0.9073], ["N", 0.4748, 0.4835, 0.6607], ["O", 0.9878, 0.0103, 0.9629], ["O", 0.8648, 0.7004, 0.962], ["O", 0.9998, 0.5145, 0.8568], ["O", 0.8092, 0.8433, 0.779], ["O", 0.4987, 0.3744, 0.8146], ["O", 0.7804, 0.6158, 0.8494], ["B", 0.3236, 0.3878, 0.6731], ["B", 0.2771, 0.442, 0.7811], ["N", 0.9931, 0.6893, 0.6979], ["B", 0.496, 0.419, 0.7619], ["O", 0.3987, 0.9519, 0.8593], ["O", 0.7611, 0.3882, 0.7023], ["Al", 0.579, 0.0694, 0.8459], ["O", 0.2986, 0.6703, 0.8468], ["B", 0.654, 0.5936, 0.8632], ["Al", 0.1973, 0.29, 0.7406], ["O", 0.3247, 0.9766, 0.6976], ["N", 0.1493, 0.5102, 0.9086], ["B", 0.5126, 0.8118, 0.7284], ["O", 0.5358, 0.8434, 0.8026], ["B", 0.0633, 0.2357, 0.829], ["N", 0.6784, 0.8227, 0.9574], ["Al", 0.9936, 0.5236, 0.8948], ["Al", 0.4967, 0.5107, 0.9219], ["Al", 0.9291, 0.4009, 0.7947], ["O", 0.8326, 0.333, 0.7593], ["B", 0.7411, 0.1818, 0.7599], ["B", 0.994, 0.7331, 0.6671], ["O", 0.7887, 0.419, 0.8132], ["O", 0.5734, 0.6494, 0.8494], ["Al", 0.0025, 0.1784, 0.9474], ["B", 0.4428, 0.1457, 0.9472], ["B", 0.291, 0.2803, 0.9489], ["O", 0.6528, 0.6321, 0.704], ["O", 0.9311, 0.8743, 0.908], ["O", 0.1186, 0.0481, 0.6998], ["B", 0.1436, 0.0608, 0.6691], ["O", 0.7998, 0.1322, 0.6531], ["N", 0.5797, 0.2303, 0.8622], ["O", 0.9169, 0.8483, 0.7248], ["O", 0.0402, 0.0964, 0.7447], ["O", 0.5671, 0.5634, 0.7612], ["N", 0.1827, 0.8391, 0.9626], ["Al", 0.1792, 0.1066, 0.8385], ["O", 0.1698, 0.4154, 0.7614], ["B", 0.9257, 0.7161, 0.7211], ["N", 0.0584, 0.5984, 0.8024], ["Al", 0.25, 0.8062, 0.8412], ["N", 0.2091, 0.0561, 0.8785], ["O", 0.3299, 0.3311, 0.9179], ["B", 0.6994, 0.9657, 0.8805], ["Al", 0.6083, 0.302, 0.8234], ["O", 0.1085, 0.9369, 0.7774], ["O", 0.4848, 0.7716, 0.6989], ["B", 0.6075, 0.8058, 0.9289], ["O", 0.0501, 0.3896, 0.7002], ["O", 0.5097, 0.4992, 0.9612], ["O", 0.0078, 0.5162, 0.653], ["B", 0.3758, 0.2799, 0.8005], ["O", 0.0157, 0.084, 0.817], ["Al", 0.7439, 0.4223, 0.7397], ["O", 0.6844, 0.3414, 0.6523], ["Al", 0.455, 0.6763, 0.8276], ["N", 0.2937, 0.1269, 0.6589], ["O", 0.6726, 0.3383, 0.9636], ["N", 0.3463, 0.1895, 0.9611], ["N", 0.297, 0.1288, 0.807], ["O", 0.0213, 0.0118, 0.652], ["O", 0.863, 0.6885, 0.6527], ["O", 0.8187, 0.3919, 0.9098], ["Al", 0.8237, 0.3403, 0.9478], ["O", 0.0793, 0.7914, 0.85], ["N", 0.3589, 0.045, 0.7591], ["B", 0.4978, 0.1741, 0.7527], ["Al", 0.1917, 0.2224, 0.8889], ["B", 0.6541, 0.3125, 0.6821], ["Al", 0.0545, 0.8553, 0.8868], ["Al", 0.6419, 0.3539, 0.895], ["O", 0.149, 0.7319, 0.7538], ["N", 0.3397, 0.3433, 0.7731], ["O", 0.6735, 0.8736, 0.6527], ["N", 0.1902, 0.3503, 0.6563], ["O", 0.5411, 0.0007, 0.6526], ["N", 0.6104, 0.5081, 0.8916], ["B", 0.3822, 0.102, 0.6828], ["Al", 0.2775, 0.8561, 0.7279], ["O", 0.6354, 0.8265, 0.7415], ["N", 0.852, 0.1967, 0.9607], ["N", 0.6763, 0.9092, 0.9065], ["N", 0.0166, 0.325, 0.8168], ["O", 0.4301, 0.8489, 0.7456], ["B", 0.3215, 0.8955, 0.9478], ["Al", 0.6859, 0.9046, 0.7789], ["O", 0.8328, 0.6185, 0.7428], ["O", 0.6033, 0.1279, 0.7485], ["O", 0.2769, 0.8309, 0.8007], ["O", 0.3469, 0.6813, 0.654], ["Al", 0.3998, 0.0953, 0.8818], ["Al", 0.1409, 0.5112, 0.8311], ["B", 0.0229, 0.9954, 0.7222], ["O", 0.027, 0.693, 0.9081], ["O", 0.3177, 0.5353, 0.8045], ["Al", 0.9842, 0.993, 0.7823], ["O", 0.3295, 0.8377, 0.9206], ["N", 0.1803, 0.2729, 0.8501], ["O", 0.4787, 0.6718, 0.9194], ["Al", 0.3095, 0.6646, 0.9261], ["O", 0.3055, 0.6468, 0.9643], ["O", 0.2368, 0.6927, 0.6999], ["Al", 0.8546, 0.8509, 0.9427], ["B", 0.2514, 0.0364, 0.7808], ["B", 0.6716, 0.002, 0.6557], ["O", 0.1252, 0.8106, 0.6523], ["B", 0.355, 0.7171, 0.6837], ["Al", 0.9207, 0.5963, 0.8336], ["B", 0.1473, 0.3622, 0.6875], ["O", 0.7117, 0.0248, 0.8544], ["O", 0.9793, 0.5151, 0.9626], ["O", 0.5643, 0.1128, 0.8081], ["N", 0.457, 0.0243, 0.9598], ["Al", 0.7193, 0.7106, 0.7449], ["Al", 0.0496, 0.55, 0.6909], ["Al", 0.0184, 0.6912, 0.9476], ["B", 0.5718, 0.5653, 0.6827], ["N", 0.2697, 0.36, 0.7035], ["Al", 0.4498, 0.9541, 0.783], ["N", 0.1853, 0.3094, 0.9625], ["O", 0.7812, 0.0915, 0.7718], ["O", 0.5165, 0.2131, 0.6909], ["N", 0.5549, 0.3278, 0.7528]]}, "structure_after_r2scan": {"lattice_angstrom": [[9.228, 5.328, 0.0], [-9.228, 5.328, 0.0], [0.0, 0.0, 44.397]], "sites_fractional": [["Si", 0.0018, 0.4996, 0.6173], ["Si", 0.1605, 0.8262, 0.6162], ["Si", 0.0039, 0.0014, 0.6154], ["Si", 0.1689, 0.3346, 0.6183], ["Si", 0.3366, 0.6681, 0.617], ["Si", 0.3283, 0.1567, 0.62], ["Si", 0.4969, 0.4949, 0.6195], ["Si", 0.6694, 0.8351, 0.6165], ["Si", 0.5043, 0.9977, 0.6161], ["Si", 0.6695, 0.3326, 0.6166], ["Si", 0.8391, 0.6684, 0.6165], ["Si", 0.8327, 0.1643, 0.6166], ["C", 0.1689, 0.6649, 0.6027], ["C", 0.3335, 0.9948, 0.6047], ["C", 0.1707, 0.1684, 0.6033], ["C", 0.3357, 0.5002, 0.6038], ["C", 0.5018, 0.8315, 0.6019], ["C", 0.4972, 0.3285, 0.6054], ["C", 0.6662, 0.6637, 0.6059], ["C", 0.8364, 0.9996, 0.6022], ["C", 0.6678, 0.1667, 0.602], ["C", 0.8349, 0.5, 0.6027], ["C", 0.0005, 0.8342, 0.6013], ["C", 0.0004, 0.331, 0.6043], ["Si", 0.1672, 0.6664, 0.5605], ["Si", 0.3334, 0.9991, 0.561], ["Si", 0.1681, 0.1675, 0.5608], ["Si", 0.3339, 0.4999, 0.561], ["Si", 0.5, 0.8329, 0.5601], ["Si", 0.4984, 0.332, 0.5615], ["Si", 0.6659, 0.6658, 0.5612], ["Si", 0.834, 0.0001, 0.5601], ["Si", 0.667, 0.1669, 0.5601], ["Si", 0.8339, 0.5001, 0.5605], ["Si", 1.0, 0.8334, 0.5598], ["Si", 0.9999, 0.3324, 0.561], ["C", 0.1667, 0.5, 0.5465], ["C", 0.3333, 0.8333, 0.5465], ["C", 0.1667, 1.0, 0.5465], ["C", 0.3333, 0.3333, 0.5465], ["C", 0.5, 0.6667, 0.5465], ["C", 0.5, 0.1667, 0.5465], ["C", 0.6667, 0.5, 0.5465], ["C", 0.8333, 0.8333, 0.5465], ["C", 0.6667, 1.0, 0.5465], ["C", 0.8333, 0.3333, 0.5465], ["C", 0.0, 0.6667, 0.5465], ["C", 0.0, 0.1667, 0.5465], ["Si", 0.1667, 0.5, 0.5038], ["Si", 0.3333, 0.8333, 0.5038], ["Si", 0.1667, 1.0, 0.5038], ["Si", 0.3333, 0.3333, 0.5038], ["Si", 0.5, 0.6667, 0.5038], ["Si", 0.5, 0.1667, 0.5038], ["Si", 0.6667, 0.5, 0.5038], ["Si", 0.8333, 0.8333, 0.5038], ["Si", 0.6667, 1.0, 0.5038], ["Si", 0.8333, 0.3333, 0.5038], ["Si", 0.0, 0.6667, 0.5038], ["Si", 0.0, 0.1667, 0.5038], ["C", 0.1667, 0.6667, 0.4896], ["C", 0.3333, 0.0, 0.4896], ["C", 0.1667, 0.1667, 0.4896], ["C", 0.3333, 0.5, 0.4896], ["C", 0.5, 0.8333, 0.4896], ["C", 0.5, 0.3333, 0.4896], ["C", 0.6667, 0.6667, 0.4896], ["C", 0.8333, 0.0, 0.4896], ["C", 0.6667, 0.1667, 0.4896], ["C", 0.8333, 0.5, 0.4896], ["C", 0.0, 0.8333, 0.4896], ["C", 0.0, 0.3333, 0.4896], ["Si", 0.1667, 0.6667, 0.4471], ["Si", 0.3333, 0.0, 0.4471], ["Si", 0.1667, 0.1667, 0.4471], ["Si", 0.3333, 0.5, 0.4471], ["Si", 0.5, 0.8333, 0.4471], ["Si", 0.5, 0.3333, 0.4471], ["Si", 0.6667, 0.6667, 0.4471], ["Si", 0.8333, 0.0, 0.4471], ["Si", 0.6667, 0.1667, 0.4471], ["Si", 0.8333, 0.5, 0.4471], ["Si", 0.0, 0.8333, 0.4471], ["Si", 0.0, 0.3333, 0.4471], ["C", 1.0, 0.5, 0.4331], ["C", 0.1667, 0.8333, 0.4331], ["C", 0.0, 0.0, 0.4331], ["C", 0.1667, 0.3333, 0.4331], ["C", 0.3333, 0.6667, 0.4331], ["C", 0.3333, 0.1667, 0.4331], ["C", 0.5, 0.5, 0.4331], ["C", 0.6667, 0.8333, 0.4331], ["C", 0.5, 1.0, 0.4331], ["C", 0.6667, 0.3333, 0.4331], ["C", 0.8333, 0.6667, 0.4331], ["C", 0.8333, 0.1667, 0.4331], ["Si", 1.0, 0.5, 0.3904], ["Si", 0.1667, 0.8333, 0.3904], ["Si", 0.0, 0.0, 0.3904], ["Si", 0.1667, 0.3333, 0.3904], ["Si", 0.3333, 0.6667, 0.3904], ["Si", 0.3333, 0.1667, 0.3904], ["Si", 0.5, 0.5, 0.3904], ["Si", 0.6667, 0.8333, 0.3904], ["Si", 0.5, 1.0, 0.3904], ["Si", 0.6667, 0.3333, 0.3904], ["Si", 0.8333, 0.6667, 0.3904], ["Si", 0.8333, 0.1667, 0.3904], ["C", 0.1667, 0.6667, 0.3762], ["C", 0.3333, 0.0, 0.3762], ["C", 0.1667, 0.1667, 0.3762], ["C", 0.3333, 0.5, 0.3762], ["C", 0.5, 0.8333, 0.3762], ["C", 0.5, 0.3333, 0.3762], ["C", 0.6667, 0.6667, 0.3762], ["C", 0.8333, 0.0, 0.3762], ["C", 0.6667, 0.1667, 0.3762], ["C", 0.8333, 0.5, 0.3762], ["C", 0.0, 0.8333, 0.3762], ["C", 0.0, 0.3333, 0.3762], ["H", 0.1667, 0.6667, 0.3521], ["H", 0.3333, 0.0, 0.3521], ["H", 0.1667, 0.1667, 0.3521], ["H", 0.3333, 0.5, 0.3521], ["H", 0.5, 0.8333, 0.3521], ["H", 0.5, 0.3333, 0.3521], ["H", 0.6667, 0.6667, 0.3521], ["H", 0.8333, 0.0, 0.3521], ["H", 0.6667, 0.1667, 0.3521], ["H", 0.8333, 0.5, 0.3521], ["H", 0.0, 0.8333, 0.3521], ["H", 0.0, 0.3333, 0.3521], ["Si", 0.9989, 0.5059, 0.0], ["Si", 0.1694, 0.8376, 0.0007], ["Si", 0.9955, 0.0007, 0.0014], ["Si", 0.1719, 0.3326, 0.0002], ["Si", 0.3277, 0.663, 0.0002], ["Si", 0.331, 0.1663, 0.0013], ["Si", 0.5008, 0.5, 0.998], ["Si", 0.6602, 0.8297, 0.9979], ["Si", 0.4922, 0.0044, 0.9986], ["Si", 0.6629, 0.334, 0.0006], ["Si", 0.8324, 0.6699, 0.0007], ["Si", 0.832, 0.1699, 0.999], ["C", 0.1643, 0.6678, 0.0147], ["C", 0.331, 0.0021, 0.0156], ["C", 0.1637, 0.1638, 0.0152], ["C", 0.3358, 0.5007, 0.0139], ["C", 0.496, 0.8353, 0.012], ["C", 0.4982, 0.3347, 0.0143], ["C", 0.665, 0.6667, 0.0134], ["C", 0.8276, 0.9993, 0.0136], ["C", 0.6637, 0.1667, 0.0135], ["C", 0.8308, 0.502, 0.0142], ["C", 0.9997, 0.8353, 0.014], ["C", 0.0029, 0.3378, 0.0132], ["Si", 0.1659, 0.6662, 0.0568], ["Si", 0.3328, 0.0003, 0.0572], ["Si", 0.1661, 0.1656, 0.0572], ["Si", 0.334, 0.4999, 0.0564], ["Si", 0.4998, 0.8343, 0.0557], ["Si", 0.4999, 0.3339, 0.0566], ["Si", 0.6659, 0.6662, 0.0562], ["Si", 0.8316, 0.9998, 0.0563], ["Si", 0.6657, 0.1658, 0.0562], ["Si", 0.8327, 0.5003, 0.0567], ["Si", 0.0003, 0.8339, 0.0568], ["Si", 0.0011, 0.3347, 0.0561], ["C", 0.1667, 0.5, 0.0708], ["C", 0.3333, 0.8333, 0.0708], ["C", 0.1667, 1.0, 0.0708], ["C", 0.3333, 0.3333, 0.0708], ["C", 0.5, 0.6667, 0.0708], ["C", 0.5, 0.1667, 0.0708], ["C", 0.6667, 0.5, 0.0708], ["C", 0.8333, 0.8333, 0.0708], ["C", 0.6667, 1.0, 0.0708], ["C", 0.8333, 0.3333, 0.0708], ["C", 0.0, 0.6667, 0.0708], ["C", 0.0, 0.1667, 0.0708], ["Si", 0.1667, 0.5, 0.1134], ["Si", 0.3333, 0.8333, 0.1134], ["Si", 0.1667, 1.0, 0.1134], ["Si", 0.3333, 0.3333, 0.1134], ["Si", 0.5, 0.6667, 0.1134], ["Si", 0.5, 0.1667, 0.1134], ["Si", 0.6667, 0.5, 0.1134], ["Si", 0.8333, 0.8333, 0.1134], ["Si", 0.6667, 1.0, 0.1134], ["Si", 0.8333, 0.3333, 0.1134], ["Si", 0.0, 0.6667, 0.1134], ["Si", 0.0, 0.1667, 0.1134], ["C", 0.1667, 0.6667, 0.1276], ["C", 0.3333, 0.0, 0.1276], ["C", 0.1667, 0.1667, 0.1276], ["C", 0.3333, 0.5, 0.1276], ["C", 0.5, 0.8333, 0.1276], ["C", 0.5, 0.3333, 0.1276], ["C", 0.6667, 0.6667, 0.1276], ["C", 0.8333, 0.0, 0.1276], ["C", 0.6667, 0.1667, 0.1276], ["C", 0.8333, 0.5, 0.1276], ["C", 0.0, 0.8333, 0.1276], ["C", 0.0, 0.3333, 0.1276], ["Si", 0.1667, 0.6667, 0.1701], ["Si", 0.3333, 0.0, 0.1701], ["Si", 0.1667, 0.1667, 0.1701], ["Si", 0.3333, 0.5, 0.1701], ["Si", 0.5, 0.8333, 0.1701], ["Si", 0.5, 0.3333, 0.1701], ["Si", 0.6667, 0.6667, 0.1701], ["Si", 0.8333, 0.0, 0.1701], ["Si", 0.6667, 0.1667, 0.1701], ["Si", 0.8333, 0.5, 0.1701], ["Si", 0.0, 0.8333, 0.1701], ["Si", 0.0, 0.3333, 0.1701], ["C", 1.0, 0.5, 0.1842], ["C", 0.1667, 0.8333, 0.1842], ["C", 0.0, 0.0, 0.1842], ["C", 0.1667, 0.3333, 0.1842], ["C", 0.3333, 0.6667, 0.1842], ["C", 0.3333, 0.1667, 0.1842], ["C", 0.5, 0.5, 0.1842], ["C", 0.6667, 0.8333, 0.1842], ["C", 0.5, 1.0, 0.1842], ["C", 0.6667, 0.3333, 0.1842], ["C", 0.8333, 0.6667, 0.1842], ["C", 0.8333, 0.1667, 0.1842], ["Si", 1.0, 0.5, 0.2268], ["Si", 0.1667, 0.8333, 0.2268], ["Si", 0.0, 0.0, 0.2268], ["Si", 0.1667, 0.3333, 0.2268], ["Si", 0.3333, 0.6667, 0.2268], ["Si", 0.3333, 0.1667, 0.2268], ["Si", 0.5, 0.5, 0.2268], ["Si", 0.6667, 0.8333, 0.2268], ["Si", 0.5, 1.0, 0.2268], ["Si", 0.6667, 0.3333, 0.2268], ["Si", 0.8333, 0.6667, 0.2268], ["Si", 0.8333, 0.1667, 0.2268], ["C", 0.1667, 0.6667, 0.2411], ["C", 0.3333, 0.0, 0.2411], ["C", 0.1667, 0.1667, 0.2411], ["C", 0.3333, 0.5, 0.2411], ["C", 0.5, 0.8333, 0.2411], ["C", 0.5, 0.3333, 0.2411], ["C", 0.6667, 0.6667, 0.2411], ["C", 0.8333, 0.0, 0.2411], ["C", 0.6667, 0.1667, 0.2411], ["C", 0.8333, 0.5, 0.2411], ["C", 0.0, 0.8333, 0.2411], ["C", 0.0, 0.3333, 0.2411], ["H", 0.1667, 0.6667, 0.2652], ["H", 0.3333, 0.0, 0.2652], ["H", 0.1667, 0.1667, 0.2652], ["H", 0.3333, 0.5, 0.2652], ["H", 0.5, 0.8333, 0.2652], ["H", 0.5, 0.3333, 0.2652], ["H", 0.6667, 0.6667, 0.2652], ["H", 0.8333, 0.0, 0.2652], ["H", 0.6667, 0.1667, 0.2652], ["H", 0.8333, 0.5, 0.2652], ["H", 0.0, 0.8333, 0.2652], ["H", 0.0, 0.3333, 0.2652], ["O", 0.4855, 0.1741, 0.917], ["B", 0.106, 0.3493, 0.9096], ["B", 0.1586, 0.6945, 0.7834], ["N", 0.038, 0.204, 0.9075], ["N", 0.4752, 0.476, 0.6607], ["O", 0.9791, 0.0048, 0.9632], ["O", 0.8525, 0.6945, 0.9629], ["O", 0.0053, 0.4891, 0.8569], ["O", 0.8116, 0.8206, 0.7796], ["O", 0.5036, 0.3493, 0.8155], ["O", 0.7867, 0.593, 0.8509], ["B", 0.3255, 0.3798, 0.6732], ["B", 0.2843, 0.4205, 0.7812], ["N", 0.9948, 0.6757, 0.6976], ["B", 0.5017, 0.398, 0.7623], ["O", 0.3976, 0.9269, 0.8598], ["O", 0.7621, 0.3675, 0.7024], ["Al", 0.5791, 0.0412, 0.8476], ["O", 0.303, 0.6468, 0.8467], ["B", 0.6584, 0.5729, 0.8639], ["Al", 0.2036, 0.2711, 0.7406], ["O", 0.3243, 0.9632, 0.6981], ["N", 0.1571, 0.4907, 0.9091], ["B", 0.5159, 0.792, 0.7285], ["O", 0.5397, 0.8207, 0.803], ["B", 0.0667, 0.2134, 0.8289], ["N", 0.6681, 0.8149, 0.9595], ["Al", 0.9972, 0.4968, 0.8951], ["Al", 0.4941, 0.4959, 0.9216], ["Al", 0.9322, 0.3784, 0.7949], ["O", 0.8362, 0.3114, 0.7595], ["B", 0.7449, 0.16, 0.7601], ["B", 0.9937, 0.7223, 0.6672], ["O", 0.7928, 0.3945, 0.8142], ["O", 0.5816, 0.6322, 0.8495], ["Al", 0.0009, 0.1734, 0.9481], ["B", 0.4407, 0.1369, 0.9478], ["B", 0.29, 0.2724, 0.9493], ["O", 0.6539, 0.6108, 0.7049], ["O", 0.9725, 0.8422, 0.917], ["O", 0.1165, 0.0296, 0.6998], ["B", 0.1433, 0.0498, 0.6691], ["O", 0.799, 0.1301, 0.6534], ["N", 0.5825, 0.2042, 0.8635], ["O", 0.9181, 0.8296, 0.7256], ["O", 0.0443, 0.0768, 0.7455], ["O", 0.5732, 0.5427, 0.7624], ["N", 0.1798, 0.8332, 0.962], ["Al", 0.1807, 0.0827, 0.8387], ["O", 0.1778, 0.3966, 0.7616], ["B", 0.9287, 0.6985, 0.7215], ["N", 0.0629, 0.5759, 0.8024], ["Al", 0.2535, 0.7816, 0.8406], ["N", 0.2111, 0.0346, 0.8786], ["O", 0.3282, 0.3177, 0.9178], ["B", 0.7138, 0.9203, 0.8833], ["Al", 0.613, 0.2762, 0.8245], ["O", 0.1111, 0.9129, 0.7778], ["O", 0.4877, 0.752, 0.699], ["B", 0.611, 0.7818, 0.9305], ["O", 0.0535, 0.3809, 0.7007], ["O", 0.5034, 0.4908, 0.9612], ["O", 0.0093, 0.5089, 0.653], ["B", 0.3812, 0.2574, 0.801], ["O", 0.0172, 0.059, 0.8174], ["Al", 0.7494, 0.4024, 0.7398], ["O", 0.6807, 0.3376, 0.6527], ["Al", 0.4598, 0.6533, 0.8277], ["N", 0.2936, 0.1159, 0.6593], ["O", 0.6682, 0.3299, 0.9636], ["N", 0.3453, 0.1826, 0.9616], ["N", 0.2984, 0.1065, 0.8072], ["O", 0.0217, 0.0089, 0.6523], ["O", 0.8626, 0.6824, 0.6533], ["O", 0.8187, 0.3752, 0.9095], ["Al", 0.8248, 0.34, 0.9486], ["O", 0.084, 0.7689, 0.8493], ["N", 0.3628, 0.0249, 0.7595], ["B", 0.5019, 0.1534, 0.7528], ["Al", 0.1927, 0.2009, 0.8892], ["B", 0.6537, 0.299, 0.6822], ["Al", 0.0715, 0.8327, 0.8868], ["Al", 0.6408, 0.3338, 0.8956], ["O", 0.1532, 0.7119, 0.7536], ["N", 0.3457, 0.3214, 0.7733], ["O", 0.6743, 0.8715, 0.653], ["N", 0.1925, 0.3449, 0.6566], ["O", 0.5403, 0.9967, 0.6528], ["N", 0.6102, 0.4894, 0.8922], ["B", 0.3815, 0.0882, 0.6829], ["Al", 0.2829, 0.8425, 0.7283], ["O", 0.6372, 0.804, 0.7418], ["N", 0.8512, 0.1934, 0.9608], ["N", 0.7277, 0.8635, 0.9082], ["N", 0.0197, 0.3014, 0.8166], ["O", 0.4344, 0.8303, 0.7456], ["B", 0.3189, 0.887, 0.9479], ["Al", 0.6893, 0.8829, 0.7792], ["O", 0.8376, 0.599, 0.7431], ["O", 0.6066, 0.1052, 0.7491], ["O", 0.282, 0.8084, 0.8005], ["O", 0.3511, 0.676, 0.6537], ["Al", 0.401, 0.0703, 0.8829], ["Al", 0.1449, 0.4863, 0.8313], ["B", 0.0238, 0.9767, 0.7226], ["O", 0.0425, 0.6693, 0.9061], ["O", 0.3235, 0.5102, 0.8053], ["Al", 0.9875, 0.9693, 0.7826], ["O", 0.3327, 0.8327, 0.9203], ["N", 0.1816, 0.2493, 0.8503], ["O", 0.4794, 0.6627, 0.9187], ["Al", 0.3083, 0.6561, 0.9264], ["O", 0.311, 0.6482, 0.9645], ["O", 0.2416, 0.6821, 0.6997], ["Al", 0.8467, 0.8489, 0.9414], ["B", 0.2536, 0.0138, 0.7812], ["B", 0.6715, 0.9991, 0.6559], ["O", 0.1244, 0.8039, 0.6525], ["B", 0.3594, 0.7058, 0.6835], ["Al", 0.9261, 0.5734, 0.8343], ["B", 0.1493, 0.3517, 0.6879], ["O", 0.6945, 0.9788, 0.86], ["O", 0.974, 0.5166, 0.962], ["O", 0.5686, 0.0871, 0.8095], ["N", 0.4545, 0.0156, 0.9603], ["Al", 0.7221, 0.6892, 0.7455], ["Al", 0.0549, 0.5404, 0.6905], ["Al", 0.0081, 0.7078, 0.9432], ["B", 0.5733, 0.552, 0.683], ["N", 0.2716, 0.3465, 0.7037], ["Al", 0.4544, 0.9338, 0.7834], ["N", 0.1849, 0.3035, 0.9625], ["O", 0.7844, 0.0697, 0.7722], ["O", 0.5174, 0.1976, 0.6912], ["N", 0.561, 0.3073, 0.7533]]}, "definitions": "The barrier for holes is the channel's valence edge less the insulator's, and that for electrons is the insulator's conduction edge less the channel's. By our own rule, the glass's valence edge passes over one filled level for every 20 anions, which in oxides usually puts it 0.2 to 0.7 eV under the highest, and with nitrogen can put it further. Its conduction edge passes over up to as many empty levels that are spread over fewer than ten atoms.", "run_times": ["r²SCAN and HSE06 on the channel's crystal (8 atoms): 8 s on 16 vCPUs (Intel Xeon).", "melt, quench and vibrations of the glass with PET-MAD, 6 runs (134 atoms): 3,518 to 6,356 s each on 4 vCPUs (AMD EPYC).", "r²SCAN relaxation of the glass in the DFT code, 6 runs (134 atoms): 129 to 418 s each on 16 vCPUs (AMD EPYC, Intel Xeon).", "levels of the glass in the DFT code, once with HSE06 and twice with dielectric-dependent PBE0, 6 runs (134 atoms): 173 to 423 s each on 16 vCPUs (AMD EPYC, Intel Xeon).", "melt and quench of the insulator on the channel with PET-MAD, 10 runs (303 atoms): 1,075 to 1,946 s each on 16 vCPUs (AMD EPYC, Intel Xeon).", "r²SCAN relaxation of the stack in the DFT code, 10 runs (399 atoms): 224 to 490 s each on 16 vCPUs (Intel Xeon)."]}